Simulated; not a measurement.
{"formula": "Bi2MnS4", "space_group": "C2/m", "property": "relaxed structure and formation energy", "method": {"name": "r²SCAN", "program": "dft", "known_error": "On compounds other than oxides and halides in our tests, it missed measured formation enthalpies by 0.06 eV per atom and volumes by 1.6% on average. Its competing phases and elements may have used one too. Put on one zero, their energies agreed within 0.13 meV per atom in nine of ten, but about one magnetic run in fifty ended in another state."}, "notes": ["A learned potential took the relaxation's first steps, and DFT finished it. No distortion of lower symmetry was looked for, except any that an order of spins or orbitals brings, so the crystal may be unstable against one.", "The values with spin–orbit coupling rest on a further run, with no atom moved and the spins started along c. All the others leave it out. In our tests on four compounds of Pb, formation energies lay 0.12 eV per atom below measured enthalpies on average without the coupling, and 0.03 below with it.", "The hull is built from a list of measured and predicted phases of these elements, in the same method. Most of those were relaxed by a learned potential and then loosely by DFT, which in a few left the potential's cell as it was.", "In our tests the cohesive energies of 22 transition metals missed by 0.4 eV per atom on average, and a compound carries its elements' errors in proportion.", "Without spin–orbit coupling, which lowers free atoms of Tl, Pb, Bi and Po, the cohesive energy is too high.", "A label such as Bi1 counts that element's sites, in the structure's order.", "Its gap is called direct or indirect in the zone of the magnetic cell, which is twice as large as the crystal's primitive cell and folds its bands.", "Without spin–orbit coupling, the gap in r²SCAN of a compound of Pb, Bi or Po can be far wider than the real one, as it is in PbTe and Bi₂Te₃.", "With spin–orbit coupling a gap in r²SCAN is usually too narrow, so it needn't be nearer the real one than the gap without.", "r²SCAN can choose the wrong magnetic order, or give one to a crystal that really has none."], "caution": "Some of these results are doubtful; see the notes after them.", "values": {"formation_energy_eV_per_atom": -0.621, "energy_above_hull_meV_per_atom": 4, "cohesive_energy_eV_per_atom": 3.42, "band_gap_eV": 1.31, "gap_is_direct": false, "least_direct_gap_eV": 1.51, "density_g_per_cm3": 5.94, "volume_Å3_per_atom": 24.01, "magnetic_order": "antiferromagnetic", "kind_of_order_is_decided_in_this_method": true, "net_moment_μB_per_formula_unit": 0.0, "formation_energy_with_spin_orbit_eV_per_atom": -0.532, "band_gap_with_spin_orbit_eV": 0.8, "dimensions_of_bonding": 3, "is_polar": false, "nearest_neighbours_Å": {"Mn–S": 2.48, "Bi–S": 2.62}, "neighbours": {"Bi1": "6 S at 2.67 to 3.03 Å", "Bi2": "5 S (1 at 2.62, 2 at 2.71 and 2 at 3.00 Å) [2 more S at 3.48 Å]", "Mn1 and Mn2": "6 S at 2.48 to 2.67 Å [MnS₆ octahedron, angles 84 to 96°]", "S1": "1 Mn at 2.48 Å and 3 Bi (2 at 2.71 and 1 at 3.03 Å)", "S2": "1 Mn at 2.57 Å and 2 Bi at 2.70 Å", "S3": "3 Bi (1 at 2.62 and 2 at 3.00 Å) and 2 Mn at 2.67 Å", "S4": "2 Mn at 2.64 Å and 3 Bi (1 at 2.67 and 2 at 2.98 Å)"}, "shortest_distances_of_other_pairs_Å": {"Bi–Mn": 3.81, "Bi–Bi": 3.92, "Mn–Mn": 3.92}, "lowest_mixture_of_other_formulas": [{"formula": "Bi2S3", "space_group": "Pnma", "share_of_atoms": 0.714, "formation_energy_eV_per_atom": -0.427, "structure_is_from": "the Materials Project"}, {"formula": "MnS", "space_group": "F-43m", "share_of_atoms": 0.286, "formation_energy_eV_per_atom": -1.12, "structure_is_from": "the Materials Project"}], "energy_above_that_mixture_meV_per_atom": 4}, "structure": {"cell": {"a": 12.699, "b": 3.924, "c": 14.888, "beta": 115.04}, "sites": [["Bi", "4i", 0.2189, 0, 0.3694], ["Bi", "4i", 0.3507, 0, 0.1378], ["Mn", "2a", 0, 0, 0], ["Mn", "2c", 0, 0, 0.5], ["S", "4i", 0.0096, 0, 0.1699], ["S", "4i", 0.165, 0, 0.6754], ["S", "4i", 0.3436, 0, 0.9595], ["S", "4i", 0.3954, 0, 0.5493]], "relaxed_in": "r²SCAN", "before_relaxation": {"source": "a calculated one from the Open Quantum Materials Database", "space_group": "C2/m", "cell": {"a": 12.729, "b": 3.927, "c": 14.758, "beta": 115.08}, "sites": [["Bi", "4i", 0.2178, 0, 0.3686], ["Bi", "4i", 0.3493, 0, 0.1395], ["Mn", "2a", 0, 0, 0], ["Mn", "2c", 0, 0, 0.5], ["S", "4i", 0.01, 0, 0.17], ["S", "4i", 0.1624, 0, 0.6755], ["S", "4i", 0.3438, 0, 0.9574], ["S", "4i", 0.3977, 0, 0.5523]]}}, "notes_on_the_results": {"notes": ["Through its 6 S, Bi1 shares edges with 4 Bi and 3 Mn, and corners with 2 Bi (Bi–S–Bi 117°) and 3 Mn. Through its 5 S, Bi2 shares edges with 4 Bi and 3 Mn, and corners with 2 Bi (Bi–S–Bi 117°) and 2 Mn. Through its 6 S, Mn1 shares edges with 6 Bi and 2 Mn, and corners with 6 Bi. Through its 6 S, Mn2 shares edges with 6 Bi and 2 Mn, and corners with 4 Bi.", "The formation energy is relative to rhombohedral Bi, antiferromagnetic δ-Mn (lower in r²SCAN than its usual form) and orthorhombic S₈.", "The MnS in the mixture lies 45 meV per atom below its usual form, which is in space group Fm-3m (COD 9008675).", "Another structure of this formula, one built by analogy in space group R-3m, lies 48 meV per atom above the crystal.", "Not all of this formula's structures in our list were calculated, and another may lie nearer to the crystal in energy than the one that is 48 meV per atom higher.", "The relaxed crystal is itself among the listed phases, one built by analogy with a form of MnSb₂S₄.", "In its magnetic order, a distortion shifts atoms by up to 0.01 Å, which is averaged out in the structure that is given.", "Its band edges weren't searched for again with spin–orbit coupling, so its gap with that may be too wide."]}, "run_times": {"relaxation_and_ground_state": ["The learned potential PET-OMat, first guess at the structure, which DFT may not use (14 atoms): 15 s on 4 vCPUs (AMD EPYC).", "r²SCAN single point, 11 runs (spin-polarised): from 7 s (14 atoms, 25 k-points, light settings) to 17 s (28 atoms, 12 k-points, light settings) on 4 vCPUs (AMD EPYC), summing to 2.4 min.", "r²SCAN single point, 8 runs (spin-polarised, light settings): from 8 s (28 atoms, 12 k-points) to 16 s (56 atoms, 10 k-points) on 16 vCPUs (AMD EPYC), summing to 96 s.", "r²SCAN relaxation, 4 runs (spin-polarised): from 17 s (14 atoms, 36 k-points, 8 steps) to 54 s (28 atoms, 72 k-points, 6 steps) on 16 vCPUs (AMD EPYC), summing to 1.8 min.", "r²SCAN single point with band energies, 5 runs (28 atoms, spin-polarised): from 18 s (12 k-points, bands at 14 k-points) to 73 s (72 k-points, bands at 87 k-points) on 16 vCPUs, summing to 4.4 min.", "r²SCAN+SOC single point with band energies (28 atoms, 12 k-points, bands at 14 k-points): 5.7 min on 16 vCPUs (AMD EPYC).", "Together these used 3.8 vCPU-hours."]}}